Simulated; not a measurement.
{"formula": "NbRuSi", "space_group": "Ima2", "property": "optical response and colour of a metal", "method": {"name": "r²SCAN", "program": "dft", "known_error": "In our tests on 21 metals, its reflectance near 633 nm missed the measured one by 4 percentage points in the median, but by 19 to 28 in copper, TiN and AuAl₂, and in an earlier test by 38 in VN."}, "notes": ["The spectrum is that of independent particles, without local fields or spin–orbit coupling. The free electrons' damping isn't calculated, but taken as 0.1 eV. The transitions between bands are smeared by 0.1 eV, and their lifetimes, which would smooth peaks and dips, are left out.", "A reflectance is a flat surface's at normal incidence, and the colour is that of its mirror reflection in daylight. They and ε are means over polarisations. The film is free-standing and has that mean ε, and the sunlight is AM1.5G. The sphere is far smaller than the wavelength, and a value for a range is a mean over photon energy.", "The lowest plasmon is taken as the first energy at which ε₁ rises through zero with an ε₂ under 2, or under 5 if that zero is sharp. The strongest peak of energy loss can lie far higher. Over 8 eV ε₁ often grazes zero, so the plasmon can be many eV wide, and another zero could have counted. Its energy hasn't been tested against measurement.", "The remaining notes are on the crystal's structure and ground state.", "A real form can lie above another if it is made at high pressure or temperature. DFT can also misrank two forms, as r²SCAN puts rutile above anatase, and hcp Co above bcc."], "caution": "The crystal's structure or ground state is in some doubt; see the notes after the results.", "structure": {"cell": {"a": 7.241, "b": 11.189, "c": 6.501}, "sites": [["Nb", "4b", 0.25, 0.001, 0], ["Nb", "4b", 0.25, 0.2188, 0.3628], ["Nb", "4b", 0.25, 0.6964, 0.8764], ["Ru", "4a", 0, 0, 0.3342], ["Ru", "8c", 0.034, 0.624, 0.2042], ["Si", "4b", 0.25, 0.0294, 0.5853], ["Si", "8c", 0.003, 0.667, 0.5802]], "relaxed_in": "r²SCAN", "starting_structure": "a calculated one from the Materials Project"}, "values": {"unscreened_plasma_energy_of_free_electrons_eV": 2.05, "least_unscreened_plasma_energy_over_polarisations_eV": 1.34, "polarisation_of_plasmon_and_onset": "along a", "lowest_plasmon_eV": 22.84, "interband_onset_eV": null, "reflectance_percent": {"450 nm": 54, "550 nm": 57, "633 nm": 57, "650 nm": 56}, "permittivity_at_633_nm": {"ε1": 11, "ε2": 31}, "interband_ε2": {"0.5 eV": 71, "0.75 eV": 40, "1 eV": 34, "1.25 eV": 29, "1.5 eV": 28, "2 eV": 31, "3 eV": 23, "5 eV": 9.9}, "colour_CIELAB": {"L*": 80, "a*": 0, "b*": 2, "C*": 2}, "sunlight_absorbed_by_an_opaque_piece_percent": 43, "daylight_through_a_10_nm_film_percent": 15, "width_of_hyperbolic_range_eV": 0.0, "absorption_of_a_small_sphere_in_water_um2_per_um3": {"400 to 700 nm": 9.4, "700 to 1350 nm": 3.8}, "mean_interband_ε2_from_800_to_2500_nm": 37}, "ground_state": {"method": "r²SCAN", "program": "dft", "energy_above_hull_meV_per_atom": 20, "magnetic_order": "none"}, "notes_on_the_results": {"notes": ["The free electrons' plasma energy is 2.05 eV (2.9 along a, 1.6 along b and 1.3 along c). The plasmon is given for light polarised along a, where the crystal conducts best. That polarisation's ε₁ first rises through zero at 0.98 eV, but with an ε₂ of 33 that is too damped to count as a plasmon. The lowest zero that is sharp, or has little loss, is the plasmon at 22.84 eV.", "For light polarised along a, the ε₂ of the transitions between bands is already over 1 at 0.3 eV, the lowest energy that is looked at, so no onset is given. A clear window, in which it stays under 1 just above the plasmon, is looked for only where the plasmon lies under 5 eV.", "At 633 nm, depending on the polarisation, it reflects 53% along a, 58% along b and 59% along c, a contrast of 6 points.", "The absorption of a small sphere of it in water has no strong, clear peak between 0.5 and 5 eV, but rises to 53 μm² per μm³ by 5 eV. The sphere's plasmon needs ε₁ near −3.5 and a small ε₂.", "From 0.3 eV, the lowest energy that is looked at, to 0.97 eV, ε₁ is negative for one polarisation and positive for another, and that is the widest of several such stretches. But to count as hyperbolic it has to be larger in size than ε₂ in both, and no such range is 0.05 eV wide. Within that stretch it comes nearest at 0.68 eV, where ε is −15 + 53i along a, 12 + 45i along b and 6.6 + 38i along c.", "The remaining notes are on the crystal's structure and ground state.", "The crystal lies 20 meV per atom above another structure of this formula, one built by analogy with a form of NbFeSi, in space group Pnma."]}, "run_times": {"this_property": ["r²SCAN single point with independent-particle optics (18 atoms, 240 k-points, 141 empty bands): 25 min on 16 vCPUs (AMD EPYC)."]}}